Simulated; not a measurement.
{"formula": "Na2CuAs", "space_group": "Cmcm", "property": "lattice thermal conductivity", "of": {"temperature_K": 600}, "method": {"name": "the phonons' Boltzmann equation with three-phonon, four-phonon and isotope scattering, and wave-like tunnelling between branches, on forces from r²SCAN", "program": "The DFT code, phono3py 4.13 and FourPhonon 1.3, with our own scripts for the force constants", "known_error": "In our tests near 300 K, some in PBEsol, crystals that were too anharmonic for this method or had imaginary modes came out at 0.3 to 4 times the measured value."}, "notes": ["The crystal is taken as perfectly ordered, and any mixing of its elements on one kind of site, as in a solid solution, would usually lower the conductivity, and greatly if their masses differ widely.", "Wavevectors q are in the reciprocal axes of the conventional cell."], "caution": "Some of these results are doubtful; see the notes after them.", "values": {"conductivity_W_per_m_K": null}, "structure": {"cell": {"a": 8.806, "b": 7.154, "c": 5.255}, "sites": [["Na", "8g", 0.1741, 0.3545, 0.25], ["Cu", "4a", 0, 0, 0], ["As", "4c", 0, 0.7324, 0.25]], "relaxed_in": "r²SCAN", "starting_structure": "a calculated one from the Materials Project"}, "ground_state": {"method": "r²SCAN", "program": "dft", "energy_above_hull_meV_per_atom": 0, "magnetic_order": "none"}, "notes_on_the_results": {"notes": ["The conductivity isn't settled, since in displacements as large as thermal motion's at 600 K the cubic forces are 35.8% of the harmonic ones, and we trust force constants of the lattice at rest only up to 30%. Its phonons' widths are on average 6.5% of their frequencies. The fitted force constants give no imaginary phonon.", "The solution itself came to 1.11 W/(m K), as a mean over directions. That and the figures below may be far off, and count as no values. In our tests, crystals that were too anharmonic mostly came out at 0.4 to 0.9 times their measured conductivities, but CuI at 4 times. The force constants were fitted to the forces in 140 randomly displaced supercells, with Born charges found by perturbation theory with r²SCAN.", "By direction, the solution came to 0.93 W/(m K) along a, 0.99 along b and 1.41 along c.", "The heat capacity is 1.98 MJ/(m³ K). In displacements as large as classical thermal motion's, the cubic forces are 36% of the harmonic ones. The strongest bonds set that figure, which says little of a loosely held atom. Over all the modes, most of which carry little heat, the phonons' widths are on average 6.5% of their frequencies, and would be 4.2% without four-phonon scattering. Four-phonon collisions make 17% of the scattering of those that carry the heat.", "Half of the heat is carried by phonons below 50 cm⁻¹, and nine tenths below 134, in a spectrum that reaches 306 and whose widest gap runs from 224 to 245. Half is carried by free paths of over 5.8 nm, in modes that hold 1.5% of the heat capacity. Half is carried by phonons that are faster than 2.2 km/s, and half by those that live longer than 2.4 ps. These medians follow whichever modes still carry the heat, so more scattering can raise them.", "By frequency, in steps of 20 cm⁻¹ from zero, the shares of the heat are 10, 29, 24, 17, 4, 4, 3, 3 and 3%, with 4% above 180. By branch, counted from the lowest at each wavevector, the first 6 carry 25, 29, 26, 3, 0 and 0%, and the other 18 together 16%.", "These are the 8 modes with the largest shares of the heat on this mesh of 1,386 wavevectors, each with its number of equivalent wavevectors, its frequency, speed and lifetime, and their joint share: branch 3 at q = (0, 1/9, 0), ×2, 22 cm⁻¹, 4.2 km/s, 18 ps, 2.1%; branch 3 at q = (1/7, 1/9, 1/11), ×8, 39 cm⁻¹, 4.2 km/s, 4.7 ps, 1.9%; branch 2 at q = (1/7, 1/9, 1/11), ×8, 27 cm⁻¹, 3.2 km/s, 7.3 ps, 1.8%; branch 3 at q = (1/7, 0, 0), ×2, 24 cm⁻¹, 4.3 km/s, 13 ps, 1.7%; branch 2 at q = (1/7, 1/9, 0), ×4, 22 cm⁻¹, 2.9 km/s, 15 ps, 1.5%; branch 2 at q = (0, 1/9, 0), ×2, 17 cm⁻¹, 3.1 km/s, 22 ps, 1.5%; branch 2 at q = (0, 0, 1/11), ×2, 19 cm⁻¹, 3.2 km/s, 18 ps, 1.5%; branch 3 at q = (0, 1/9, 1/11), ×4, 37 cm⁻¹, 4.5 km/s, 5.5 ps, 1.4%. The modes nearest Γ also stand for the longer waves that the mesh misses, so their shares, and those of the lowest frequencies, depend on the mesh. The four-phonon rates are sampled at random, so the lifetime and share of a mode that is scattered mostly that way can be far off.", "It would be 21% higher without four-phonon scattering, the same with one isotope of each element, and the same by relaxation times. Tunnelling between modes gives 18% of it, or 0.20 W/(m K), which is left out of the shares of the heat above. Our own correction for the longest sound waves, which phono3py's mesh samples poorly, gives 8% of the conductivity. In grains of 100 nm, whose walls scatter every phonon, it is 1.00 W/(m K), or 90% as much. That includes 0.20 W/(m K) of tunnelling, which was calculated again with the walls' scattering added to the modes' widths. Of the heat in those grains, tunnelling aside, half is carried below 54 cm⁻¹ and nine tenths below 142, and the lowest three branches carry 78%. With tunnelling, the conductivity within such a grain is 0.83 W/(m K) along a, 0.86 along b and 1.30 along c. Tunnelling isn't calculated again for the mean values without four-phonon scattering and with one isotope of each element, but is held at 0.20 W/(m K).", "By the fitted force constants, the lowest optical mode at Γ is 96 cm⁻¹, moving the atoms mostly along a, with 72% of its kinetic energy on As and 28% on Na; and the lowest mode of the waves that double the cell, at the zone-boundary point q = (1, 0, 0), is 50 cm⁻¹, moving the atoms mostly along b, with 49% of its kinetic energy on As and 44% on Cu. A mode can be low because its atoms are heavy, so these shares needn't show which atom is held most loosely.", "At 600 K its phonons are strongly damped. Heat then also shifts their frequencies, which is left out, and can change the value by a third or more.", "A separate calculation of its harmonic spectrum, by frozen waves, found no imaginary mode at its own wavevectors.", "The remaining notes are on the crystal's structure and ground state.", "At its size, the gap in r²SCAN is typically 20 to 40% too narrow, by our tests, and can be under half the real one."]}, "run_times": {"this_property": ["Drawing of randomly displaced supercells: 2 s on 4 vCPUs (AMD EPYC).", "r²SCAN single point, 50 runs: from 7 s (40 atoms, 9 k-points) to 16 s (40 atoms, 12 k-points) on 16 vCPUs (AMD EPYC), summing to 9.8 min.", "r²SCAN single point, 94 runs: from 13 s (24 atoms, 9 k-points) to 34 s (40 atoms, 2×2×2 k-mesh) on 4 vCPUs (AMD EPYC), summing to 41 min.", "r²SCAN DFPT permittivity and Born charges with their ground state (8 atoms, 144 k-points, 480-point k-mesh for the density and further k-points of its own for the field's response): 5.0 min on 4 vCPUs (AMD EPYC 7R43).", "phono3py and FourPhonon, phonon Boltzmann transport with three-phonon scattering and randomly sampled four-phonon processes, after a fit of force constants to given forces (8 atoms, 1,386 three-phonon q-points): 3.9 min on 16 vCPUs (AMD EPYC).", "Together these used 6.7 vCPU-hours."]}}